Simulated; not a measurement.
{"formula": "MgMnFe2C", "space_group": "P4/mmm", "property": "relaxed structure and formation energy", "method": {"name": "r²SCAN", "program": "dft", "known_error": "On magnetic metals in our tests, it missed measured formation enthalpies by 0.08 eV per atom and volumes by 2% on average. Its competing phases and elements may have used any of our builds. Put on one zero, their energies agreed within 0.13 meV per atom in nine of ten, but about one magnetic run in fifty ended in another state."}, "notes": ["A learned potential took the relaxation's first steps, and DFT finished it. No distortion of lower symmetry was looked for, except any that an order of spins or orbitals brings, so the crystal may be unstable against one.", "The hull is built from a list of measured and predicted phases of these elements, in the same method. Most of those were relaxed by a learned potential and then loosely by DFT, which in a few left the potential's cell as it was.", "In our tests the cohesive energies of 22 transition metals missed by 0.4 eV per atom on average, and a compound carries its elements' errors in proportion.", "The states at the Fermi level are averaged over about 0.1 eV.", "Our list of phases has no other structure of this formula, so none was compared.", "r²SCAN puts the magnetic metals Cr, Fe and Co too low in energy beside many of their compounds, so one that has been made can seem unstable, most of all where that element is among its competing phases. In our tests, the formation energies of CoSb, Co₂P, Zr₂Co, HfCo₂, FeGe, FeSi and Cr₃Si lay about 0.1 to 0.2 eV per atom above measured ones, but those of Pt's alloys with Cr or Fe (CrPt₃, FePt, FePt₃ and Fe₃Pt) lay about as far below.", "r²SCAN can give a metal moments that are too large, or that the real one lacks, and can choose the wrong order."], "caution": "Some of these results are doubtful; see the notes after them.", "structure": {"cell": {"a": 3.874, "c": 4.069}, "sites": [["Mg", "1a", 0, 0, 0], ["Mn", "1c", 0.5, 0.5, 0], ["Fe", "2e", 0, 0.5, 0.5], ["C", "1d", 0.5, 0.5, 0.5]], "relaxed_in": "r²SCAN", "before_relaxation": {"source": "a calculated one from the Alexandria database", "space_group": "P4/mmm", "cell": {"a": 3.83, "c": 3.902}, "sites": [["Mg", "1a", 0, 0, 0], ["Mn", "1c", 0.5, 0.5, 0], ["Fe", "2e", 0, 0.5, 0.5], ["C", "1d", 0.5, 0.5, 0.5]]}}, "values": {"formation_energy_eV_per_atom": 0.072, "energy_above_hull_meV_per_atom": 95, "cohesive_energy_eV_per_atom": 4.31, "band_gap_eV": 0.0, "states_at_fermi_level_per_eV_per_atom": 0.46, "unenhanced_sommerfeld_coefficient_mJ_per_K2_per_mol_of_atoms": 1.07, "density_g_per_cm3": 5.52, "volume_Å3_per_atom": 12.22, "magnetic_order": "antiferromagnetic", "kind_of_order_is_decided_in_this_method": true, "net_moment_μB_per_formula_unit": 0.0, "dimensions_of_bonding": 3, "is_polar": false, "nearest_neighbours_Å": {"Fe–C": 1.94, "Mn–C": 2.03, "Mg–Mn": 2.74}, "neighbours": {"Mg": "4 Mn at 2.74 Å and 8 Fe at 2.81 Å [cuboctahedron]", "Mn": "2 C at 2.03 Å (180° apart), 4 Mg at 2.74 Å and 8 Fe at 2.81 Å", "Fe": "2 C at 1.94 Å (180° apart), 4 Fe at 2.74 Å, 4 Mg at 2.81 Å and 4 Mn at 2.81 Å", "C": "4 Fe at 1.94 Å and 2 Mn at 2.03 Å [CFe₄Mn₂ octahedron]"}, "shortest_distances_of_other_pairs_Å": {"Mg–Mg": 3.87, "Mn–Mn": 3.87}, "lowest_mixture_of_other_formulas": [{"formula": "Fe", "share_of_atoms": 0.4}, {"formula": "Mn2C", "space_group": "Pnnm", "share_of_atoms": 0.3, "formation_energy_eV_per_atom": -0.077, "structure_is_by_analogy": true}, {"formula": "Mg", "share_of_atoms": 0.2}, {"formula": "C", "share_of_atoms": 0.1}], "energy_above_that_mixture_meV_per_atom": 95}, "notes_on_the_results": {"notes": ["The formation energy is relative to hcp Mg, antiferromagnetic δ-Mn (lower in r²SCAN than its usual form), ferromagnetic bcc Fe and graphite.", "In its magnetic order, a distortion strains the crystal by up to 0.6% and shifts atoms by up to 0.07 Å, which is averaged out in the structure that is given."]}, "run_times": {"relaxation_and_ground_state": ["The learned potential PET-OMat, first guess at the structure, which DFT may not use (5 atoms): 11 s on 4 vCPUs (AMD EPYC).", "r²SCAN single point, 17 runs (spin-polarised): from 6 s (5 atoms, 150 k-points) to 18 s (10 atoms, 320 k-points, light settings) on 4 vCPUs (AMD EPYC), summing to 3.1 min.", "r²SCAN single point, 7 runs (spin-polarised): from 5 s (10 atoms, 6×6×6 k-mesh, light settings) to 33 s (20 atoms, 405 k-points) on 16 vCPUs (AMD EPYC), summing to 1.9 min.", "r²SCAN relaxation, 2 runs (5 atoms, spin-polarised): 13 s (588 k-points, 4 steps) and 22 s (686 k-points, 6 steps) on 4 vCPUs (AMD EPYC).", "r²SCAN relaxation, 3 runs (spin-polarised): from 19 s (10 atoms, 7×7×7 k-mesh, 6 steps) to 29 s (20 atoms, 192 k-points, 6 steps) on 16 vCPUs (AMD EPYC), summing to 70 s.", "r²SCAN single point (5 atoms, 432 k-points, spin-polarised, light settings): 14 s on 4 vCPUs (AMD EPYC).", "r²SCAN single point with band energies (20 atoms, 405 k-points, bands at 242 k-points, spin-polarised): 75 s on 16 vCPUs (AMD EPYC).", "Together these used 86 vCPU-minutes."]}}